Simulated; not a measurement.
{"material": "amorphous Zn₅₃Sn₃₄W₁₃ oxide", "nominal_atomic_percent": {"O": 61.54, "Sn": 13.08, "W": 5.0, "Zn": 20.38}, "how_its_cells_were_made": "The learned potential PET-MAD-S 1.6 cooled 6 melts of about 100 atoms (starting temperature 2900 to 3900 K) at 64 to 85 K/ps, with its pressure corrected to DFT's, to 45% of their starting temperature, and then to 300 K in a few ps. VASP, in r²SCAN+rVV10 without spin, then relaxed each glass's atoms and volume at 0 K. Springs kept the hot anions from pairing. So fast a quench leaves more disorder than a real glass has, and the composition may really crystallise or unmix.", "cell": "Number 5 of 6. One cell's values scatter about the glass's.", "atoms_in_the_cell": {"O": 61, "Sn": 13, "W": 5, "Zn": 20}, "structure": {"method": "A learned potential's quench, last relaxed in r²SCAN+rVV10 by our DFT code.", "cubic_cell_side_angstrom": 10.817, "positions_angstrom": {"O": [[0.39, 1.7, 7.82], [3.44, 7.87, 7.42], [2.19, 3.48, 2.55], [2.93, 7.2, 3.86], [1.9, 4.89, 10.52], [4.38, 3.91, 4.11], [4.97, 1.31, 4.52], [6.13, 8.94, 3.2], [2.65, 1.9, 9.32], [9.18, 5.77, 6.67], [7.74, 5.72, 1.13], [1.65, 10.13, 7.95], [6.26, 0.63, 2.29], [9.48, 2.47, 5.99], [6.53, 4.03, 6.05], [10.17, 2.98, 2.2], [9.58, 8.63, 8.35], [1.97, 10.0, 10.61], [5.95, 3.56, 2.07], [4.52, 8.37, 9.92], [5.96, 6.09, 3.33], [10.57, 5.38, 1.26], [8.58, 6.28, 4.03], [3.52, 9.25, 2.09], [8.19, 3.17, 3.95], [6.89, 5.86, 8.67], [5.29, 0.59, 10.45], [3.9, 2.12, 7.23], [3.1, 5.62, 5.84], [0.15, 4.33, 4.52], [4.6, 2.97, 10.52], [4.85, 10.79, 8.16], [0.97, 10.0, 2.86], [0.0, 1.33, 4.17], [9.87, 0.46, 9.69], [9.63, 5.97, 9.44], [5.59, 6.92, 5.81], [1.46, 7.32, 9.03], [3.4, 1.07, 2.57], [9.19, 0.29, 1.87], [10.18, 8.04, 0.62], [1.19, 4.41, 7.57], [6.08, 2.5, 8.49], [0.29, 7.06, 3.57], [8.12, 0.12, 4.44], [8.11, 8.02, 6.04], [6.71, 8.47, 8.27], [7.47, 9.51, 0.11], [4.01, 5.44, 8.5], [0.85, 7.1, 6.3], [8.23, 0.47, 7.46], [8.9, 8.72, 3.0], [10.34, 3.33, 10.33], [10.31, 9.34, 5.45], [0.91, 1.55, 0.65], [2.08, 7.21, 1.04], [7.88, 2.67, 0.28], [4.0, 9.74, 5.09], [8.71, 3.3, 8.36], [2.3, 2.35, 5.14], [4.78, 5.93, 0.74]], "Sn": [[7.54, 9.88, 2.09], [10.0, 10.34, 3.7], [1.72, 8.21, 2.67], [8.3, 7.13, 8.05], [0.94, 3.68, 0.93], [0.52, 6.61, 10.63], [9.89, 7.26, 5.25], [5.94, 9.72, 9.56], [3.86, 7.77, 5.5], [1.16, 0.57, 9.45], [4.69, 10.41, 3.27], [2.29, 6.08, 7.66], [9.57, 1.7, 0.49]], "W": [[3.29, 2.6, 3.73], [4.56, 1.78, 9.04], [6.12, 5.29, 1.8], [9.38, 1.82, 7.63], [10.0, 2.93, 4.01]], "Zn": [[6.14, 2.04, 0.79], [2.09, 0.14, 1.46], [1.59, 5.77, 4.6], [2.77, 8.94, 9.09], [7.9, 4.92, 5.19], [8.35, 9.9, 6.14], [4.34, 0.46, 6.29], [9.48, 6.84, 2.2], [2.08, 2.76, 7.22], [4.94, 4.95, 5.69], [0.46, 8.8, 7.35], [8.84, 4.58, 10.74], [9.41, 9.28, 10.19], [5.24, 6.98, 8.34], [3.79, 4.69, 10.24], [6.88, 1.67, 4.1], [3.92, 7.77, 0.81], [10.23, 4.74, 8.05], [6.8, 4.14, 7.93], [6.91, 7.56, 4.45]]}}, "density": {"method": "The volume that VASP's r²SCAN+rVV10 gave after the learned potential's quench.", "known_error": "It was 4% from the measured density (root mean square) in 45 oxide glasses and dense films.", "g_per_cm3": 6.23}, "thermal_conductivity": {"method": "Calculated by the harmonic theory of Allen and Feldman, in r²SCAN+rVV10 without spin, by our plane-wave PAW DFT code. That relaxed the cell's atoms again at its volume, to 0.003 eV/Å, and found its force constants by perturbation theory, at 500 eV and Γ. They were interpolated to 4×4×4 wavevectors, with the long-ranged forces of the Born charges. A mode's diffusivity sums its couplings to the others by the heat flux, and we gave that sum's delta function a Gaussian's standard deviation of 0.99 meV, which is four spacings of the lower half of the modes. The modes have Bose–Einstein statistics, and the structure is frozen at every temperature. Anharmonicity, the long free paths of sound waves, any electrons' heat and a film's interfaces are left out.", "known_error": "It usually reads low, and it failed its check on films. For about 55 bulk oxide glasses at room temperature, it gave a median 0.8 of the measured value, and 0.65 to 1.1 for eight in ten. About a quarter of those were measured as diffusivities, which we multiplied by our own heat capacities. For 19 oxide and nitride films the median was 0.8 too, but that range was 0.5 to 1.6, and it predicted the changes between one laboratory's films no better than assuming none. In–Zn and In–Ga–Zn oxides read 0.45 to 0.75, and no oxide of Hf or Zr could be checked. Other temperatures are nearly unchecked, and the cold values can be much lower still, as Si₃N₄'s was at 100 K.", "at_300_k_w_per_m_k": 0.701, "along_x_y_and_z_at_300_k_w_per_m_k": [0.708, 0.694, 0.7], "by_temperature_w_per_m_k": {"100 K": 0.403, "150 K": 0.525, "200 K": 0.607, "250 K": 0.662, "300 K": 0.701, "400 K": 0.748, "500 K": 0.773, "600 K": 0.789}}, "dielectric_response": {"method": "Perturbation theory in r²SCAN+rVV10 by our DFT code, on a shifted 2×2×2 mesh, with the ions' part from the harmonic modes at Γ. One soft mode can dominate that part in a cell.", "known_error": "These weren't themselves checked against measurements. In 356 oxide cells both constants were a median 2% above those of a method in VASP, whose static constant erred by about 25% against measured oxides. That one was 1.6 to 1.8 times too high for five of nine films with much La or Zr, and only 0.4 to 0.6 of the four highest measured constants, those of Nb₂O₅, SrTa₂O₆, LaLuO₃ and a bismuth borate.", "electronic_dielectric_constant": 4.07, "static_dielectric_constant": 12.8, "mean_born_charges_e": {"O": -2.0, "Sn": 3.97, "W": 5.01, "Zn": 2.25}}, "run_times": ["r²SCAN+rVV10 relaxation, perturbation theory with a field and Allen–Feldman sums in our DFT code (99 atoms): 655 s on 16 vCPUs (AMD EPYC)."]}